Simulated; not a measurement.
{"material": "amorphous SiO₂/largely crystalline HfO₂ with an oxide layer of 50% In and 50% Sc", "family": "dipole layers between amorphous silica and largely crystalline hafnia", "design": {"dopant": "In", "codopant": "Sc", "share": 50}, "added_cations_1e14_per_cm2": {"In": 3.63, "Sc": 3.63}, "method": "Learned potentials made this structure. NEP89 quenched the two films, and PET-MAD relaxed them, and then, with every mass set to 25 u, melted the middle of the stack at 5000 K, held it at 3200 K for 4.5 ps, cooled it to 1400 K in 9 ps and then to 100 K, and relaxed it. r²SCAN at 500 eV (PAW, Γ point, dipole correction) then relaxed it for up to 12 steps, towards 0.12 eV/Å. Atoms tagged 0 stayed where the potentials put them, and those tagged 2 moved as one body. The undoped stacks' and crystalline oxides' values were calculated beforehand in the DFT code, with the same PAW files. A threshold shift is the vacuum step of a blank, which is the same stack with a layer of HfO₂, less this stack's.", "check_against_measurements": "This method missed its check: for six elements, differences between mean shifts were 0.32 V off, where 0.25 was allowed and predicting no change gives 0.44. That supports a large change's direction, and not its size. The other quantities are unchecked. No measured shift was compared for In. Measured with Sc alone, in other stacks: −0.05 V for a whole film of its oxide, with fixed charge taken out (Adachi et al., ECS Transactions 11(4), 157, 2007).", "limits": "There is no silicon channel, gate metal or fixed charge, and the layer was put at the interface by hand. The potentials have no explicit long-range electrostatics. PET-MAD's energies favour large dipoles more than r²SCAN's do, so it probably exaggerates differences between layers. The slab's free faces can set its gap. The melt's height is fixed by an assumed volume for each oxide, which the added thickness mostly repeats.", "note": "This is one small glass. Its step scatters from glass to glass by 0.6 to 1.2 V, depending on the layer, so only the mean of many is a prediction. A state's shares are as the DFT code divides it among the atoms, and another division would give other shares.", "zero_of_the_shifts": "The blank only adds HfO₂ to HfO₂, which should shift nothing, yet its vacuum step lies 0.26 ± 0.05 V from that of the stack with no layer, for an unknown cause. So the zero of these shifts is unsure by about that much, and those from the blank were mostly more negative than the measured ones. This layer's mean shift is negative from the blank and positive from the stack with no layer, so the calculation doesn't show which way it moves a threshold.", "threshold_shift_of_all_cells_V": {"mean": -0.08, "standard_error": 0.066, "cells": 127, "mean_from_the_stack_with_no_layer": 0.192}, "r2SCAN": {"vacuum_step_hafnia_less_silica_eV": -1.255, "slab_gap_eV": 3.499, "highest_filled_state_shares": {"O": 0.95, "Si": 0.0, "Hf": 0.05, "Sc": 0.0, "In": 0.0}, "lowest_empty_state_shares": {"O": 0.58, "Si": 0.01, "Hf": 0.07, "Sc": 0.03, "In": 0.31}, "threshold_shift_V": -0.363, "largest_force_left_eV_per_angstrom": 0.064, "dopants": {"In": {"effective_coordination_number": 4.46, "oxygen_bond_angstrom": 2.106, "share_of_its_oxygens_on_Si": 0.29, "share_of_its_oxygens_on_Hf": 0.57}, "Sc": {"effective_coordination_number": 5.21, "oxygen_bond_angstrom": 2.104, "share_of_its_oxygens_on_Si": 0.37, "share_of_its_oxygens_on_Hf": 0.58}}, "Si_O_Si_bridges": 45, "oxygens_on_one_Si": 7, "O_O_bonds": 0}, "structure_from_the_learned_potentials": {"cell_angstrom": [10.5, 10.5, 29.0], "elements": "O O O O Si O Si O O O O O Si O O Si Si Si O Si Si O O O Si O Si O O Si O O O Si O O O O O Si Si O O Si O O O O O Si Si O O O O O O Si Si O Si O O O Si Si O O Si O O Si O O Hf Hf O O O O O O O O O Hf Hf O Hf O Hf Hf Hf Hf O O Hf O Hf O O O O O O O O Hf Hf O Hf Hf Hf O O O Hf O O O O O O Hf O Hf O O O O O O Hf Hf O O O Hf O O O O Hf Hf Sc O O O O O O In In Sc O In O Sc O Sc O In O O", "tags": "10110000110111101011100100001110110111110001000101110100000011100101001011211212112221121211122221221211121222221122222121121111121221211112221211111111111111111111", "positions_angstrom": [[4.429, 8.396, 10.087], [8.443, 6.073, 7.862], [6.705, 7.878, 11.602], [2.542, 2.157, 10.593], [9.724, 2.888, 8.344], [2.887, 0.908, 8.048], [4.263, 3.494, 7.016], [10.034, 6.24, 5.852], [0.468, 9.253, 10.339], [4.467, 1.743, 12.419], [4.219, 4.968, 6.349], [9.157, 6.386, 10.474], [3.468, 1.817, 9.292], [4.774, 5.92, 10.579], [8.466, 5.891, 13.068], [7.697, 0.242, 5.873], [3.11, 2.591, 12.08], [8.454, 5.959, 6.229], [6.8, 1.989, 11.1], [1.938, 6.895, 11.924], [4.49, 5.438, 12.099], [3.634, 6.554, 8.211], [2.22, 6.694, 6.046], [8.942, 2.943, 12.154], [1.938, 1.7, 6.962], [7.77, 4.581, 5.639], [6.352, 8.117, 6.133], [4.83, 7.526, 5.988], [7.724, 4.26, 10.033], [5.476, 1.136, 11.326], [6.903, 5.495, 15.368], [3.028, 2.708, 6.26], [8.9, 8.77, 8.947], [8.765, 5.328, 9.311], [8.655, 2.882, 7.156], [9.073, 2.052, 9.595], [5.431, 9.279, 16.595], [3.316, 6.413, 12.788], [2.074, 2.42, 13.256], [8.164, 2.81, 10.753], [7.491, 9.409, 8.516], [9.236, 10.458, 5.43], [0.541, 7.594, 7.947], [10.277, 9.57, 11.829], [6.641, 9.567, 5.401], [3.904, 3.24, 8.608], [10.012, 4.357, 8.978], [6.628, 9.81, 9.764], [6.643, 8.289, 7.716], [3.808, 6.924, 9.751], [7.05, 6.082, 13.838], [8.81, 10.36, 11.804], [7.672, 0.173, 7.507], [9.55, 8.157, 12.432], [0.144, 10.117, 7.714], [0.609, 8.67, 5.546], [5.844, 3.1, 6.845], [0.024, 8.908, 8.795], [0.727, 7.261, 6.347], [7.322, 1.73, 5.321], [9.532, 6.556, 12.038], [0.578, 6.05, 12.24], [2.307, 6.792, 10.364], [1.306, 0.767, 5.789], [0.179, 10.134, 6.084], [5.799, 8.89, 10.792], [0.671, 2.4, 7.762], [6.855, 7.685, 14.261], [3.73, 6.478, 6.613], [7.495, 7.1, 5.587], [4.723, 1.013, 9.898], [7.357, 3.101, 6.227], [2.18, 5.142, 19.066], [10.215, 1.823, 20.053], [7.427, 7.093, 23.251], [0.833, 3.666, 19.59], [10.244, 7.264, 17.999], [8.575, 1.843, 23.679], [4.996, 6.908, 17.983], [8.901, 3.594, 21.866], [7.219, 4.971, 18.626], [10.248, 3.274, 17.892], [3.324, 5.34, 23.676], [0.927, 3.59, 21.673], [0.888, 8.842, 23.631], [1.243, 0.087, 19.542], [5.992, 7.472, 16.18], [8.576, 8.841, 23.679], [5.944, 3.592, 19.519], [6.175, 3.595, 21.666], [3.744, 8.77, 18.296], [3.546, 1.892, 17.82], [1.088, 7.068, 19.534], [7.427, 3.593, 23.252], [3.33, 8.847, 23.675], [6.134, 8.844, 23.62], [4.766, 8.845, 22.146], [10.33, 5.396, 20.076], [10.018, 8.844, 22.157], [3.33, 1.844, 23.675], [10.44, 1.673, 15.042], [3.646, 3.593, 21.858], [7.758, 10.434, 17.896], [4.465, 3.813, 17.955], [10.329, 8.804, 20.038], [3.651, 7.094, 21.866], [7.448, 2.072, 19.52], [4.766, 1.845, 22.145], [7.43, 0.092, 23.252], [0.886, 1.845, 23.634], [10.018, 1.844, 22.158], [2.18, 3.592, 23.256], [8.988, 1.657, 18.302], [2.474, 2.098, 16.179], [8.899, 7.096, 21.861], [6.13, 5.344, 23.623], [2.18, 7.093, 23.256], [6.177, 7.092, 21.664], [0.929, 7.096, 21.672], [5.168, 5.382, 20.109], [3.65, 0.096, 21.859], [4.88, 1.85, 20.015], [3.149, 9.952, 14.672], [2.184, 0.093, 23.257], [1.992, 4.997, 16.207], [6.45, 6.963, 19.446], [7.516, 7.487, 17.576], [10.277, 0.013, 18.147], [2.137, 2.071, 19.297], [0.882, 5.348, 23.624], [2.327, 8.795, 19.82], [8.572, 5.346, 23.675], [4.764, 5.343, 22.148], [3.425, 5.537, 17.464], [6.134, 1.846, 23.619], [5.092, 8.878, 19.779], [7.657, 8.553, 19.905], [2.835, 8.107, 14.39], [2.411, 7.307, 17.838], [8.903, 0.093, 21.866], [0.928, 0.092, 21.676], [6.178, 0.092, 21.666], [8.937, 8.793, 18.473], [10.014, 5.346, 22.151], [7.501, 9.232, 12.93], [3.691, 4.083, 11.964], [7.584, 0.207, 14.396], [0.5, 0.03, 12.918], [4.091, 6.895, 15.614], [9.758, 4.889, 15.708], [1.117, 7.972, 15.189], [0.443, 6.462, 16.239], [0.728, 3.327, 15.937], [6.696, 0.528, 16.265], [1.882, 8.354, 12.549], [9.203, 1.354, 13.418], [7.854, 2.359, 16.712], [6.255, 0.341, 19.528], [5.364, 1.12, 17.641], [1.791, 0.873, 14.422], [5.684, 10.108, 11.953], [8.069, 4.451, 16.785], [5.817, 5.446, 12.997], [2.774, 10.476, 18.033]]}, "structure_after_r2SCAN": {"cell_angstrom": [10.5, 10.5, 29.0], "elements": "O O O O Si O Si O O O O O Si O O Si Si Si O Si Si O O O Si O Si O O Si O O O Si O O O O O Si Si O O Si O O O O O Si Si O O O O O O Si Si O Si O O O Si Si O O Si O O Si O O Hf Hf O O O O O O O O O Hf Hf O Hf O Hf Hf Hf Hf O O Hf O Hf O O O O O O O O Hf Hf O Hf Hf Hf O O O Hf O O O O O O Hf O Hf O O O O O O Hf Hf O O O Hf O O O O Hf Hf Sc O O O O O O In In Sc O In O Sc O Sc O In O O", "tags": "10110000110111101011100100001110110111110001000101110100000011100101001011211212112221121211122221221211121222221122222121121111121221211112221211111111111111111111", "positions_angstrom": [[4.341, 8.432, 10.094], [8.443, 6.073, 7.862], [6.661, 7.903, 11.49], [2.51, 2.183, 10.574], [9.724, 2.888, 8.344], [2.887, 0.908, 8.048], [4.263, 3.494, 7.016], [10.034, 6.24, 5.852], [0.546, 9.197, 10.3], [4.464, 1.894, 12.369], [4.219, 4.968, 6.349], [9.18, 6.402, 10.418], [3.449, 1.829, 9.287], [4.713, 5.925, 10.539], [8.381, 5.759, 12.903], [7.697, 0.242, 5.873], [3.044, 2.65, 12.058], [8.454, 5.959, 6.229], [6.823, 1.982, 11.11], [1.82, 6.858, 11.814], [4.391, 5.491, 12.055], [3.634, 6.554, 8.211], [2.22, 6.694, 6.046], [8.991, 2.942, 12.111], [1.938, 1.7, 6.962], [7.77, 4.581, 5.639], [6.352, 8.117, 6.133], [4.83, 7.526, 5.988], [7.721, 4.264, 10.024], [5.46, 1.186, 11.32], [6.875, 5.512, 15.233], [3.028, 2.708, 6.26], [8.897, 8.784, 8.964], [8.76, 5.323, 9.291], [8.655, 2.882, 7.156], [9.065, 2.048, 9.577], [5.489, 9.394, 16.357], [3.249, 6.582, 12.667], [2.007, 2.447, 13.234], [8.177, 2.813, 10.736], [7.491, 9.409, 8.516], [9.236, 10.458, 5.43], [0.541, 7.594, 7.947], [10.55, 9.395, 11.906], [6.641, 9.567, 5.401], [3.904, 3.24, 8.608], [10.012, 4.357, 8.978], [6.589, 9.849, 9.728], [6.643, 8.289, 7.716], [3.759, 6.951, 9.73], [7.015, 6.067, 13.704], [9.062, 10.255, 11.762], [7.672, 0.173, 7.507], [9.559, 8.052, 12.458], [0.144, 10.117, 7.714], [0.609, 8.67, 5.546], [5.844, 3.1, 6.845], [0.024, 8.908, 8.795], [0.727, 7.261, 6.347], [7.322, 1.73, 5.321], [9.499, 6.481, 11.992], [0.543, 5.936, 12.209], [2.237, 6.765, 10.28], [1.306, 0.767, 5.789], [0.179, 10.134, 6.084], [5.738, 8.944, 10.75], [0.671, 2.4, 7.762], [6.952, 7.685, 14.064], [3.73, 6.478, 6.613], [7.495, 7.1, 5.587], [4.709, 1.049, 9.896], [7.357, 3.101, 6.227], [2.247, 5.171, 18.671], [10.288, 1.922, 19.706], [7.536, 7.201, 22.924], [0.9, 3.756, 19.262], [10.324, 7.348, 17.691], [8.684, 1.952, 23.352], [5.083, 6.983, 17.688], [9.01, 3.703, 21.539], [7.36, 5.104, 18.371], [10.304, 3.428, 17.551], [3.434, 5.448, 23.349], [1.036, 3.699, 21.346], [0.997, 8.951, 23.304], [1.334, 0.18, 19.222], [6.066, 7.607, 15.944], [8.685, 8.95, 23.352], [6.068, 3.716, 19.203], [6.285, 3.704, 21.339], [3.83, 8.866, 18.012], [3.66, 2.012, 17.631], [1.175, 7.161, 19.214], [7.536, 3.701, 22.925], [3.44, 8.955, 23.348], [6.244, 8.953, 23.293], [4.876, 8.954, 21.819], [10.44, 5.501, 19.755], [10.128, 8.952, 21.83], [3.439, 1.952, 23.348], [10.461, 1.714, 15.012], [3.755, 3.701, 21.531], [7.851, 10.538, 17.592], [4.581, 3.923, 17.642], [10.434, 8.904, 19.709], [3.76, 7.202, 21.539], [7.557, 2.18, 19.171], [4.875, 1.953, 21.818], [7.539, 0.2, 22.925], [0.995, 1.953, 23.307], [10.127, 1.952, 21.831], [2.289, 3.7, 22.929], [9.103, 1.754, 17.938], [2.543, 2.247, 16.014], [9.008, 7.205, 21.534], [6.239, 5.452, 23.296], [2.289, 7.201, 22.93], [6.286, 7.2, 21.337], [1.038, 7.204, 21.345], [5.264, 5.492, 19.79], [3.759, 0.204, 21.532], [4.977, 1.977, 19.689], [3.314, 10.055, 14.348], [2.294, 0.201, 22.93], [2.09, 5.169, 15.797], [6.549, 7.072, 19.152], [7.605, 7.616, 17.277], [10.384, 0.104, 17.809], [2.225, 2.153, 19.065], [0.991, 5.456, 23.297], [2.422, 8.901, 19.522], [8.682, 5.454, 23.348], [4.873, 5.451, 21.821], [3.515, 5.625, 17.126], [6.243, 1.954, 23.292], [5.195, 8.971, 19.474], [7.767, 8.668, 19.603], [2.88, 8.234, 14.186], [2.519, 7.378, 17.582], [9.012, 0.201, 21.539], [1.038, 0.2, 21.35], [6.287, 0.201, 21.339], [9.034, 8.899, 18.162], [10.123, 5.455, 21.824], [7.631, 9.234, 12.754], [3.48, 4.201, 11.998], [7.673, 0.194, 14.2], [0.628, -0.009, 12.987], [4.132, 7.078, 15.347], [9.836, 5.044, 15.366], [1.224, 8.281, 15.118], [0.517, 6.607, 15.907], [0.835, 3.487, 15.561], [6.766, 0.651, 15.991], [1.593, 8.349, 12.377], [9.349, 1.309, 13.297], [7.902, 2.468, 16.405], [6.373, 0.449, 19.201], [5.451, 1.207, 17.379], [1.844, 0.889, 14.455], [5.632, 10.149, 11.921], [8.211, 4.545, 16.538], [5.709, 5.471, 12.944], [2.869, 10.58, 17.729]]}, "run_times": ["melt and quench of 2 cells with the learned potential PET-MAD, 64 runs (164 atoms): 2,557 to 7,213 s each on 4 vCPUs (AMD EPYC, Intel Xeon).", "r²SCAN relaxation, 128 runs (164 atoms): 101 to 719 s each on 16 vCPUs (AMD EPYC, Intel Xeon).", "HSE06 single point, 4 runs (164 atoms): 594 to 761 s each on 16 vCPUs (AMD EPYC, Intel Xeon)."]}